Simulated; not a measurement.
{"formula": "MnSn2TeO8", "space_group": "Cmmm", "property": "magnetic moments under pressure", "method": {"name": "r²SCAN+U (U = 1.7 eV on Mn), from cells of slightly less and more volume with the shape and atoms relaxed, at 0 K", "program": "dft", "known_error": "In our tests of r²SCAN on three strongly magnetic metals, the net moment's fall with pressure was within 12% of the measured one in two of them, but three times too small in YFe₂, and in 29 crystals whose d ln m/d ln V was 1 or more, another meta-GGA found no magnetic order in half, and typically differed by a factor of two in the rest."}, "notes": ["The values leave out spin–orbit coupling.", "The remaining notes are on the crystal's structure and ground state.", "r²SCAN+U can choose the wrong magnetic order, or give one to a crystal that really has none."], "caution": "The crystal's structure or ground state is in some doubt; see the notes after the results.", "values": {"log_moment_slope_with_log_volume": 0.04, "hydrostatic_bulk_modulus_GPa": 184}, "structure": {"cell": {"a": 6.674, "b": 6.681, "c": 6.418}, "sites": [["Mn", "2a", 0, 0, 0], ["Sn", "4l", 0, 0.5, 0.2448], ["Te", "2d", 0, 0, 0.5], ["O", "4g", 0.3073, 0, 0], ["O", "4h", 0.2972, 0, 0.5], ["O", "8n", 0, 0.1909, 0.2769]], "relaxed_in": "r²SCAN+U (U = 1.7 eV on Mn)", "starting_structure": "a calculated one from the Alexandria database"}, "ground_state": {"method": "r²SCAN+U", "program": "dft", "energy_above_hull_meV_per_atom": 50, "magnetic_order": "antiferromagnetic", "kind_of_order_is_decided_in_this_method": false}, "notes_on_the_results": {"notes": ["With 2% less and more volume (steps of 0.02 in ln V), and the shape and atoms relaxed, in the same magnetic order, the pressure changes by +3.87 and −3.49 GPa, which is a bulk modulus of 184 GPa. Each 1% of volume changes a by 0.40%, b by 0.39% and c by 0.20%.", "The integral of the spin density's size, which is 0.41 μB per atom, changes by −0.06% when squeezed and by +0.08% when stretched, so d ln m/d ln V is 0.04.", "The remaining notes are on the crystal's structure and ground state.", "The magnetic order is undecided, since the lowest states are too close to rank with confidence.", "The crystal comes out as a metal with its U, which suits insulators: a U favours moments, and an order of charges or orbitals that would open a gap can be missed."]}, "run_times": {"this_property": ["r²SCAN+U relaxation in a fixed cell, 6 runs (24 atoms, 336 k-points, spin-polarised): from 53 s (3 steps) to 1.8 min (5 steps) on 16 vCPUs (AMD EPYC), summing to 7.6 min."]}}